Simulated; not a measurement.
{"formula": "La5InTe8", "space_group": "I-4", "property": "electronic permittivity and Born charges", "method": {"name": "HSE06 perturbation theory, with the ions held, on the structure from r²SCAN+rVV10", "program": "dft", "known_error": "In our tests of HSE06 on 19 crystals without moments, the electronic permittivity was typically 2% from the measured one, and at worst 35% too low."}, "notes": ["The indices and the reflectance, at normal incidence, hold well below the gap and above the vibrations, and the polarisability is by Clausius and Mossotti's relation. A single permittivity is a mean over directions, and the single index and the reflectance follow from the mean electronic permittivity. The principal indices are listed lowest first, and the birefringence is their spread.", "Tensors have x along a and y in the plane of a and b, and a Born tensor is that of the atom at its site's listed position, with a row for each direction of the field. An element's sites are numbered in the structure's order.", "The structure's stability wasn't tested in HSE06.", "The values leave out spin–orbit coupling.", "The remaining notes are on the crystal's structure and ground state.", "Without spin–orbit coupling, a narrow gap in r²SCAN+rVV10 of a compound of Sb, Te, Hg or Tl can be too wide as well as too narrow."], "caution": "Some of these results are doubtful; see the notes after them.", "values": {"electronic_permittivity": 11.1, "refractive_index": 3.33, "principal_refractive_indices": [3.279, 3.361, 3.361], "birefringence": 0.082, "reflectance_below_the_gap": 0.29, "electronic_polarisability_Å3_per_formula_unit": 84.2, "electronic_permittivity_tensor": [[11.3, 0, 0], [0, 11.3, 0], [0, 0, 10.8]], "born_charges_e": [{"site": "La1", "mean": 4.31, "tensor": [[4.23, 0.04, 0], [-0.04, 4.23, 0], [0, 0, 4.48]]}, {"site": "La2", "mean": 4.1, "tensor": [[4.13, 0.2, -0.08], [0.14, 4.05, 0.2], [-0.04, 0.09, 4.12]]}, {"site": "In", "mean": 2.59, "tensor": [[2.71, 0.08, 0], [-0.08, 2.71, 0], [0, 0, 2.36]]}, {"site": "Te1", "mean": -2.91, "tensor": [[-3.03, -0.28, -0.27], [-0.28, -3.0, -0.05], [-0.37, -0.03, -2.71]]}, {"site": "Te2", "mean": -2.91, "tensor": [[-3.01, 0.2, 0.29], [0.32, -2.61, -0.29], [0.25, -0.23, -3.12]]}]}, "structure": {"cell": {"a": 9.718, "c": 9.682}, "sites": [["La", "2a", 0, 0, 0], ["La", "8g", 0.1297, 0.2473, 0.6214], ["In", "2c", 0, 0.5, 0.25], ["Te", "8g", 0.0753, 0.3223, 0.9421], ["Te", "8g", 0.0769, 0.1697, 0.2981]], "relaxed_in": "r²SCAN+rVV10", "starting_structure": "a guess, made by putting other elements into another crystal's structure, and relaxing or resizing it with learned potentials"}, "ground_state": {"method": "r²SCAN+rVV10", "program": "dft", "energy_above_hull_meV_per_atom": 20, "magnetic_order": "none"}, "notes_on_the_results": {"notes": ["Where the gap without exact exchange is narrow or closed, as it is here, HSE06's electronic permittivity can be far off."]}, "run_times": {"this_property": ["HSE06 single point (14 atoms, 3×3×3 k-mesh): 68 s on 16 vCPUs (Intel Xeon).", "HSE06 DFPT permittivity and Born charges with their ground state (14 atoms, 3×3×3 k-mesh, further k-points of its own for the field's response): 7.7 min on 32 vCPUs (Intel Xeon).", "Together these used 4.4 vCPU-hours."]}}